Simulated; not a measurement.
{"material": "amorphous Zr₇₆Fe₂₄", "nominal_atomic_percent": {"Fe": 24.0, "Zr": 76.0}, "how_its_cells_were_made": "The learned potential PET-OMat-S 1.0 cooled 6 melts of about 100 atoms (starting temperature 1700 to 1900 K) at 13 to 15 K/ps, with its pressure corrected to DFT's, to 45% of their starting temperature, and then to 300 K in a few ps. VASP, in r²SCAN at one k-point, with collinear spin from a ferromagnetic start, then relaxed each glass's atoms and volume at 0 K. So fast a quench leaves more disorder than a real glass has, and the composition may really crystallise or unmix.", "cell": "Number 2 of 6. One cell's values scatter about the glass's.", "atoms_in_the_cell": {"Fe": 24, "Zr": 76}, "structure": {"method": "A learned potential's quench, relaxed in r²SCAN by VASP.", "cubic_cell_side_angstrom": 12.641, "positions_angstrom": {"Fe": [[6.7, 10.53, 7.32], [7.4, 11.72, 5.34], [6.07, 1.48, 2.18], [4.28, 2.16, 6.02], [1.46, 2.64, 2.38], [1.91, 11.68, 0.81], [2.89, 3.19, 0.51], [8.25, 11.54, 12.38], [5.24, 8.52, 11.02], [0.94, 7.67, 11.61], [8.59, 6.41, 5.11], [4.97, 0.22, 10.67], [11.16, 6.34, 8.36], [1.34, 12.42, 8.36], [11.3, 3.14, 5.57], [2.24, 10.13, 4.69], [3.36, 7.76, 7.08], [2.23, 3.41, 10.81], [11.61, 10.75, 8.41], [12.55, 8.39, 5.1], [1.28, 10.18, 10.01], [12.63, 6.82, 3.0], [6.62, 1.43, 9.47], [8.83, 7.63, 1.27]], "Zr": [[8.49, 5.83, 7.58], [8.55, 8.61, 8.84], [10.61, 3.82, 8.27], [0.38, 5.5, 10.26], [3.28, 4.67, 5.8], [3.51, 10.0, 2.32], [5.25, 11.95, 3.73], [7.78, 8.63, 11.8], [8.09, 3.53, 10.25], [9.58, 10.73, 4.35], [11.68, 12.2, 2.32], [10.37, 5.32, 2.31], [8.88, 3.92, 4.97], [0.8, 3.74, 7.5], [9.89, 10.58, 10.63], [8.24, 3.08, 2.05], [0.6, 4.73, 0.72], [7.09, 1.29, 12.25], [3.3, 10.06, 11.87], [10.77, 8.59, 6.82], [2.81, 12.49, 6.04], [5.93, 11.06, 0.47], [5.54, 8.61, 8.57], [4.81, 3.0, 10.75], [11.41, 7.35, 0.35], [7.67, 8.7, 5.81], [7.17, 9.51, 2.73], [2.74, 7.99, 9.76], [6.74, 1.63, 4.77], [9.81, 10.04, 1.19], [5.95, 3.58, 7.53], [0.67, 1.77, 5.13], [5.88, 4.36, 4.29], [4.61, 9.88, 5.93], [12.58, 2.42, 10.19], [6.28, 6.13, 10.16], [10.49, 3.63, 12.33], [2.51, 0.5, 10.93], [3.38, 5.71, 11.85], [8.09, 12.53, 2.39], [0.63, 1.47, 0.35], [0.23, 9.58, 2.86], [5.42, 3.82, 1.1], [0.15, 10.09, 12.52], [1.84, 12.52, 3.14], [11.23, 5.81, 5.58], [3.66, 11.1, 8.88], [4.93, 7.74, 3.88], [12.31, 12.2, 10.54], [4.02, 0.75, 0.88], [9.66, 6.19, 10.5], [3.71, 2.37, 3.56], [3.48, 5.16, 8.78], [7.38, 6.34, 2.86], [7.85, 5.46, 0.06], [3.14, 1.93, 8.38], [12.37, 11.29, 5.47], [9.46, 0.84, 9.88], [10.11, 7.98, 3.61], [11.34, 2.57, 2.66], [3.38, 5.37, 2.49], [9.14, 11.42, 7.45], [1.93, 7.6, 1.21], [11.67, 0.84, 7.63], [8.42, 1.84, 7.33], [2.12, 7.49, 4.61], [10.13, 0.63, 0.1], [6.88, 11.24, 10.0], [5.63, 6.46, 6.55], [1.38, 9.73, 7.32], [5.32, 7.64, 0.75], [0.78, 4.55, 3.97], [5.64, 0.19, 7.28], [11.95, 8.41, 9.82], [0.95, 6.7, 7.34], [10.02, 0.95, 4.92]]}}, "density": {"method": "The volume that VASP's r²SCAN gave after the learned potential's quench.", "known_error": "Against 31 measured amorphous metals it was 3% high on average, and its root-mean-square error in a change was 9%.", "g_per_cm3": 6.8}}